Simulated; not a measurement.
{"material": "amorphous Hf₁O₁.₂₂N₀.₅₂ on monolayer WSe₂", "family": "amorphous insulators on monolayer channels", "design": {"channel": "WSe2", "host": "Hf", "guest": null, "share": 0.1, "nitrogen": 0.3}, "what": "band alignment of amorphous Hf₁O₁.₂₂N₀.₅₂ and monolayer WSe₂, as the mean of 16 stacks", "method": "A stack is periodic, with one perfect trigonal prismatic sheet of 12 formula units between the two faces of a film of the insulator. The film was melted and quenched alone by the learned potential PET-MAD, with every mass set to 25 u, and four hydrogens on each face, which extra anions balance (two H₂O in an oxide). Restraints kept it within 21 Å, the anions apart, and each hydrogen on an anion near its face. That potential, with D3's dispersion, laid the sheet on the film and set the stack's height. Then r²SCAN+rVV10 relaxed its atoms for up to about eight steps at Γ, and r²SCAN at one other k-point lined up the sheet and the film's middle by the potentials at their atoms. The insulator's edges are medians over 6 cells of the glass alone, which PET-MAD quenched and r²SCAN relaxed. They are from PBE0 with 1/ε∞ of exact exchange, in one snapshot of PET-MAD's zero-point and 300 K vibrations. The sheet is cut from the 2H crystal, as r²SCAN+rVV10 relaxes that. Its edges are the free sheet's in HSE06, each moved as spin–orbit coupling moves r²SCAN's. The code is our DFT code, but for the crystal, the spin–orbit shifts and the glass's ε∞, which are VASP's. The optical permittivity is from r²SCAN in VASP.", "check_against_measurements": {"summary": "This method failed its check, against 20 barriers for holes by photoemission on MoS₂ and WS₂ of one or more layers. A change of insulator was 1.31 eV off (root mean square), where 0.5 was allowed and predicting no change gives 1.28. The values were 1.0 eV off, and the worst, one each of TiO₂ and ZnO, 2.5 eV. Three changes of channel on silica were 0.95 eV off, against 0.57. Six conduction edges by internal photoemission were from 0.4 eV too low to 1.4 eV too high. These figures are from before hydrogen was tethered to the anions in the melt. The channel's gap, which the barrier for electrons subtracts, is unchecked, as are the density, the permittivity and the bonds.", "properties": {}}, "caveats": ["The barriers rest on the dipoles of the film's faces, which the potential and the assumed amount of hydrogen set, and the standard errors leave that out. The potential feels no long-range field, and nothing keeps a film unpolarised. So a stack's barriers are for the film's middle, between faces whose own can differ by 2 eV. An insulator that is grown on a sheet may meet it quite differently, and its screening of the sheet's gap isn't included.", "A stack has a gap if r²SCAN gives it over 0.3 eV at its one k-point. The others are averaged in, and the mean is unsound if they are the majority.", "By our own rule, a cell is partly crystallised if its cations' strongest Bragg peak is over half a perfect crystal's. Glassy ones have 0.15 to 0.4 of it, and some lie between.", "The hybrid's gaps of these glasses can miss those of real films by about 2 eV either way. Silica's is 9.9 eV against a measured 8.9 (Afanas'ev and Stesmans, 2000).", "The quick quench leaves defects in some films, such as molecules of water, or silicon with under four anions."], "percent_of_stacks_with_a_gap": 100.0, "channel_gap_ev": 1.763, "values": {"electron_barrier_ev": 1.164, "hole_barrier_ev": 1.382, "insulator_gap_ev": 4.308, "density_g_cm3": 9.632, "optical_permittivity": 5.165}, "standard_errors_of_sampling": {"electron_barrier_ev": 0.067, "hole_barrier_ev": 0.085, "insulator_gap_ev": 0.069, "density_g_cm3": 0.112, "optical_permittivity": 0.087}, "standard_deviation_between_stacks_ev": 0.235, "with_the_glass_edges_from": {"r2scan": {"electron_barrier_ev": 0.749, "hole_barrier_ev": 0.83}, "hse06": {"electron_barrier_ev": 1.085, "hole_barrier_ev": 1.328}, "dielectric_dependent_pbe0_at_rest": {"electron_barrier_ev": 1.277, "hole_barrier_ev": 1.428}}, "partly_crystallised_but_counted_with_the_rest": {"stacks": "0 of 16", "cells_of_the_glass": "0 of 6"}, "estimate_for_four_sheets": {"how": "No such stack was calculated. Four free sheets' edges are placed by the potentials at their outermost sheet's atoms, in the monolayer's line-up. They are from a 6×6 k-mesh, which can widen the gap by about 0.1 eV.", "electron_barrier_ev": 1.28, "hole_barrier_ev": 1.439, "channel_gap_ev": 1.59}, "definitions": "The barrier for holes is the channel's valence edge less the insulator's, and that for electrons is the insulator's conduction edge less the channel's. By our own rule, the glass's valence edge passes over one filled level for every 20 anions, which in oxides usually puts it 0.2 to 0.7 eV under the highest, and with nitrogen can put it further. Its conduction edge passes over up to as many empty levels that are spread over fewer than ten atoms.", "run_times": ["r²SCAN and HSE06 on the channel in our DFT code, 2 runs (3 to 12 atoms): 24 to 45 s each on 16 vCPUs (AMD EPYC, Intel Xeon).", "melt, quench and vibrations of the glass with PET-MAD, 6 runs (104 atoms): 945 to 2,884 s each on 4 vCPUs (AMD EPYC, Intel Xeon).", "r²SCAN relaxation of the glass in our DFT code, 6 runs (104 atoms): 218 to 362 s each on 16 vCPUs (AMD EPYC, Intel Xeon).", "levels of the glass in our DFT code, once with HSE06 and twice with dielectric-dependent PBE0, 6 runs (104 atoms): 527 to 971 s each on 16 vCPUs (AMD EPYC, Intel Xeon).", "melt and quench of the film with PET-MAD, 16 runs (132 atoms): 1,892 to 2,523 s each on 4 vCPUs (AMD EPYC).", "relaxation of the sheet on the film with PET-MAD and D3, 16 runs (168 atoms): 308 to 618 s each on 4 vCPUs (AMD EPYC, Intel Xeon).", "r²SCAN+rVV10 relaxation of the stack in our DFT code, 16 runs (168 atoms): 92 to 351 s each on 16 vCPUs (AMD EPYC, Intel Xeon)."]}